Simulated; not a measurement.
{"formula": "KBeP", "space_group": "Pnma", "property": "elastic stiffness", "method": {"name": "r²SCAN, from the stresses under strains of about 1% with the atoms relaxed, at 0 K", "program": "dft", "known_error": "In our tests of r²SCAN on semiconductors and insulators without moments, the bulk modulus was typically 6% from the measured one (167 crystals), and the shear modulus 4%, mostly too high (57)."}, "notes": ["The constants are the independent ones, in Voigt's notation, with x along a and y in the plane of a and b.", "The first three moduli are a polycrystal's, as Hill's means of Reuss's and Voigt's bounds, and they give the sound speeds and the Debye temperature. The hydrostatic bulk modulus is a single crystal's, in the limit of zero pressure. The minimum conductivity is Cahill's estimate of what vibrations alone would carry in the same solid fully disordered, at high temperature, and isn't the crystal's.", "An elastically stable crystal can still have unstable vibrations.", "The remaining notes are on the crystal's structure and ground state.", "The gap in r²SCAN is typically 20 to 30% too narrow, by our tests."], "caution": "Some of these results are doubtful; see the notes after them.", "structure": {"cell": {"a": 6.022, "b": 3.714, "c": 12.156}, "sites": [["K", "4c", 0.0941, 0.25, 0.161], ["Be", "4c", 0.066, 0.25, 0.4651], ["P", "4c", 0.3557, 0.25, 0.892]], "relaxed_in": "r²SCAN", "starting_structure": "a calculated one from the Open Quantum Materials Database"}, "values": {"bulk_modulus_GPa": 30.1, "shear_modulus_GPa": 15.6, "young_modulus_GPa": 39.9, "poisson_ratio": 0.28, "elastically_stable": true, "elastic_constants_GPa": {"C11": 34.6, "C12": 0.3, "C13": 27.8, "C22": 150, "C23": 7.3, "C33": 40.4, "C44": 15.9, "C55": 19.8, "C66": 6.7}, "density_g_per_cm3": 1.93, "hydrostatic_bulk_modulus_GPa": 27.2, "bulk_modulus_bounds_GPa": [27.2, 32.9], "shear_modulus_bounds_GPa": [10.1, 21.1], "universal_anisotropy_index": 5.7, "bulk_over_shear_modulus": 1.93, "young_moduli_along_x_y_z_GPa": [15.3, 147, 17.7], "linear_compressibilities_along_x_y_z_per_TPa": [22.1, 6.21, 8.45], "longitudinal_sound_speed_km_per_s": 5.13, "transverse_sound_speed_km_per_s": 2.84, "mean_sound_speed_km_per_s": 3.17, "debye_temperature_K": 333, "minimum_lattice_thermal_conductivity_W_per_m_K": 0.75}, "ground_state": {"method": "r²SCAN", "program": "dft", "energy_above_hull_meV_per_atom": 0, "magnetic_order": "none"}, "notes_on_the_results": {"notes": ["The crystal is so anisotropic that its polycrystal's shear modulus, and what follows from that, is only a rough guide."]}, "run_times": {"this_property": ["r²SCAN relaxation in a fixed cell for the elastic constants, 6 runs (12 atoms, 64 k-points, 4 steps): 7 to 13 s each on 16 vCPUs, summing to 63 s.", "r²SCAN relaxation in a fixed cell for the elastic constants (12 atoms, 64 k-points, 2 steps): 21 s on 4 vCPUs (Intel Xeon).", "Together these used 18 vCPU-minutes."]}}